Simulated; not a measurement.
{"formula": "Sr2CuO2Br2", "space_group": "I4/mmm", "property": "the electronic and static permittivities, Born charges and optical vibrations at Γ", "method": {"name": "the dielectric response, starting from the crystal as relaxed in r²SCAN+D4", "program": "our DFT code", "run_in": "PBEsol+U", "as_run": ["Perturbation theory here doesn't take r²SCAN+D4 with spin, so the crystal was relaxed again in PBEsol+U, with a U of 7 eV on Cu. Its cell is then 2.0% smaller, and its gap on the k-mesh is 0.78 eV."], "in_general": "Perturbation theory gives the electronic permittivity and Born charges, without dispersion corrections. Where it can't take the ground state's functional, the crystal is relaxed in another. Harmonic vibrations give the ions' part. Against measurements, r²SCAN's electronic permittivity was typically 5% off (HSE06's 2%), at worst 31% high or 66% low, and the top frequency 3%. Across 120 crystals, r²SCAN's static permittivity was typically 4% off below 20, and 21% above. Our DFT code gives the electrons' response and force constants. A repeat uses VASP. Our own scripts take slopes where VASP gives only forces or Berry phases, impose symmetry and sum rules, find the modes, and apply Gonze and Lee's formulas.", "caveats": ["In our tests on other crystals, without a U, PBEsol's electronic permittivity was typically 10% above measurement, and more at narrow gaps."]}, "notes": ["Our DFT code calculated the response to a field and the vibrations at Γ by perturbation theory in PBEsol+U, for the relaxed crystal, in its magnetic order and averaged over that order's domains."], "structure": {"cell": {"a": 3.971, "c": 17.572}, "sites": [["Sr", "4e", 0, 0, 0.405], ["Cu", "2a", 0, 0, 0], ["O", "4c", 0, 0.5, 0], ["Br", "4e", 0, 0, 0.1755]], "relaxed_in": "r²SCAN+D4", "starting_structure": "a calculated one from the Materials Project"}, "values": {"electronic_permittivity": 5.35, "static_permittivity": 10.5, "refractive_index": 2.313, "birefringence": 0.421, "lowest_optical_vibration_at_Γ_in_cm⁻¹": 71, "highest_vibration_at_Γ_without_the_longitudinal_shift_in_cm⁻¹": 500, "highest_vibration_at_Γ_with_the_longitudinal_shift_in_cm⁻¹": 542}, "notes_on_the_results": {"notes": ["Perturbation theory here doesn't take r²SCAN+D4 with spin, so the crystal was relaxed again in PBEsol+U, with a U of 7 eV on Cu. Its cell is then 2.0% smaller, and its gap on the k-mesh is 0.78 eV. In our tests on other crystals, without a U, PBEsol's electronic permittivity was typically 10% above measurement, and more at narrow gaps.", "Electronic permittivity ε∞, with the ions held: 5.98 in the plane of a and b and 4.10 along c, with a mean of 5.35. Well below the gap and above the vibrations, the mean gives a refractive index of 2.313, and the birefringence is 0.421, with the lower index for a field along c.", "Born charges in e, as means over directions: Sr +2.45, Cu +2.12 (principal values +1.11, +2.62 and +2.62), O −2.27 (principal values −3.29, −1.85 and −1.66), Br −1.24.", "Static permittivity, with the ions free and the cell held: 11.2 in the plane of a and b and 9.24 along c, with a mean of 10.5. Of the 5.20 that the ions add to the mean, 1.25 comes from the vibration at 164 cm⁻¹ (kinetic energy 47% Sr and 40% Cu), 1.12 from that at 100 cm⁻¹ (59% Br, 25% Cu and 15% Sr) and 0.97 from that at 313 cm⁻¹ (86% O and 13% Cu). The polar vibrations' mean frequency, weighted by what each adds and taken over inverse squares, is 146 cm⁻¹.", "Optical vibrations at Γ, without the longitudinal shift, in cm⁻¹: 71 (×2), 100*, 104, 106* (×2), 130*, 133 (×2), 164* (×2), 197, 230, 313* (×2), 344*, 500* (×2). Those marked * are infrared-active. The lowest one's kinetic energy is 62% Br and 38% Sr, and the highest one's 89% O and 11% Cu. With the field that a long polar wave brings, the highest frequency in any direction is 542 cm⁻¹."]}, "run_times": {"this_calculation": ["Our DFT code, PBEsol+U single point, 5 runs (14 atoms, spin-polarised): from 5 s (24 k-points, light settings) to 46 s (192 k-points) on 4 vCPUs (AMD EPYC), summing to 90 s.", "Our DFT code, PBEsol+U search for the lowest filling of the orbitals, 2 runs (14 atoms, 15 k-points, spin-polarised, light settings): 4 to 7 s each on 4 vCPUs (AMD EPYC).", "Our DFT code, PBEsol+U relaxation, 2 runs (14 atoms, spin-polarised): 17 s (189 k-points, 2 steps) and 37 s (75 k-points, 11 steps) on 16 vCPUs (AMD EPYC).", "Our DFT code, PBEsol+U single point with band energies, 2 runs (14 atoms, 189 k-points, spin-polarised): 14 s (bands at 35 k-points) and 16 s (bands at 101 k-points) on 16 vCPUs (AMD EPYC).", "Our DFT code, PBEsol+U DFPT Γ-point phonons, permittivity and Born charges with their ground state (14 atoms, 120 k-points, 640-point k-mesh for the field's response in a reduced basis, spin-polarised): 9.5 min on 16 vCPUs (AMD EPYC).", "Together these used 3.0 vCPU-hours."]}}